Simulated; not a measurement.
{"formula": "La4Ir2Pt", "space_group": "I-42d", "property": "orbital make-up of the electronic states", "method": {"name": "r²SCAN, with Löwdin's projections of the states", "program": "our DFT code", "known_error": "In our tests on 61 crystals, our DFT code and VASP agreed within 0.05 eV on a centre and 1 point on a share nine times in ten, but another choice of orbitals often changes a share by 10 to 60% of itself, and typically moves a centre by 0.1 eV, or by 0.3 for an early metal's d and 0.7 for a metal's p."}, "notes": ["Our DFT code projects the states on free atoms' orbitals, made orthogonal by Löwdin's method, and our own script averages over energy, so counts and shares are approximate.", "A shell's centre is the mean energy of the middle 80% of its filled states, over all its element's atoms, and its marks are the means around their 10% and 90% points. Its count includes its share of the bonds, so a formally empty shell has one too.", "Energies are from the Fermi level, and states are counted down to −12 eV, or −17 for La 5d. A shell may have gaps between its marks, so its centre is a mean and needn't be a level. Weight in a distant band can pull a mark far out, and the centre too.", "Densities of states are of both spins, and are converged to about 5%, except beside narrow peaks and in dips. Those at the Fermi level are averaged over about 0.1 eV, so beside a steep edge they take in its tail.", "The rest of the states lies in shells that aren't named, such as most elements' outer s, or in no orbital, as between the atoms. Most metals' empty p shells aren't projected on, so their neighbours' counts and shares take in part of that weight.", "The d shell of La is wide enough to take in part of the neighbours' states, so its weight in the filled states and at the Fermi level can be too high.", "The f shell of La is empty in the free atom, so its count is mixed in from other states, and its weight in the filled states and at the Fermi level depends much on the projection.", "These states are calculated without spin–orbit coupling, which would split Ir 5d and Pt 5d."], "structure": {"cell": {"a": 9.099, "c": 8.951}, "sites": [["La", "16e", 0.0579, 0.1907, 0.3234], ["Ir", "8d", 0.3695, 0.25, 0.125], ["Pt", "4a", 0, 0, 0]], "relaxed_in": "r²SCAN", "starting_structure": "a calculated one from the Alexandria database"}, "values": {"filled_shells": {"La 5d": {"electrons_per_atom": 2.1, "centre_eV": -2.63, "lower_mark_eV": -4.0, "upper_mark_eV": -0.5}, "La 4f": {"electrons_per_atom": 0.2, "centre_eV": -2.3, "lower_mark_eV": -3.6, "upper_mark_eV": -0.5}, "Ir 5d": {"electrons_per_atom": 8.1, "centre_eV": -2.48, "lower_mark_eV": -3.3, "upper_mark_eV": -1.9}, "Pt 5d": {"electrons_per_atom": 9.0, "centre_eV": -3.55, "lower_mark_eV": -4.0, "upper_mark_eV": -2.6}}, "states_at_the_fermi_level_per_eV_per_atom": 0.17, "mean_states_per_eV_per_atom_in_ranges_from_the_fermi_level": {"−1.5 to 0 eV": 0.38, "−0.3 to 0 eV": 0.3, "0 to 0.3 eV": 0.65, "0 to 1.5 eV": 1.11}, "shares_at_the_fermi_level_percent": {"La 5d": 57, "Ir 5d": 8, "La 4f": 8, "Pt 5d": 3, "the rest": 24}, "states_at_the_fermi_level_per_eV_per_atom_of_its_element": {"La 5d": 0.18, "La 4f": 0.023, "Ir 5d": 0.052, "Pt 5d": 0.032}}, "ground_state": {"method": "r²SCAN", "program": "our DFT code", "energy_above_hull_meV_per_atom": 0, "magnetic_order": "none"}, "notes_on_the_results": {"notes": ["Within 1.5 eV of the Fermi level the density of states, per eV and atom and averaged over about 0.1 eV, is highest (1.50) at +1.40 eV. Unaveraged, it is under 0.002, as in a gap or a very light band, from about −1.84 to −1.29 eV.", "The remaining notes are on the crystal's structure and ground state.", "Spin–orbit coupling takes the ground state's density of states at the Fermi level from 0.17 to 0.22 per eV per atom."]}, "run_times": {"this_property": ["Our DFT code, r²SCAN single point with density of states (14 atoms, 6×6×6 k-mesh, 11×11×11 k-mesh for the density of states): 82 s on 16 vCPUs (AMD EPYC)."]}}